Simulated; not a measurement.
{"property": "adsorption energy", "adsorbate": "NH3", "adsorbate_name": "ammonia", "adsorbate_formula": "H3N", "surface": "bare tetragonal W₂N(001), of the β-Mo₂N type", "series": ["Adsorption of the hydrides of C, N, O and F on bare tetragonal W₂N(001), of the β-Mo₂N type, changing the element", "Adsorption of NHx on bare tetragonal W₂N(001), of the β-Mo₂N type, changing the number of H", "Adsorption of NH3 on the bare (100) faces of cubic nitrides and carbides, changing the compound"], "definition": "The energy of the slab with one adsorbate, less those of the relaxed clean slab and the free adsorbate, so that a negative one means binding. It has no zero-point, thermal or spin–orbit term.", "method": "Plane-wave PAW DFT, with a dipole correction and Gaussian smearing of 0.2 eV, extrapolated to none. r²SCAN+rVV10 relaxed the slabs at a cutoff of 570 eV with a shifted 2×2 mesh, and their energies are single points with a Γ-centred 3×3 mesh. rev-vdW-DF2, vdW-DF2 and RPBE each relaxed the lowest structure and its references again, with no search of its own (so a looser form may be lower in it) and with the slab scaled to its own lattice, at 510 eV (570 for vdW-DF2). The free adsorbate is in a box, at Γ with 0.01 eV of smearing. The DFT code's cutoffs are the middle of a smooth edge, and its single points have its search for lower electronic states. The slab's runs have no spin.", "slab": "The slab was cut from the bulk crystal, with 4 atomic layers. The lowest 2 are held at the bulk's places. The best arrangements from annealing with the learned potential PET-MAD-S were at most 0.01 eV lower in DFT. Its cell has 64 W and 32 N, and one adsorbate on one side, which is 0.68 per nm².", "search": "The learned potential PET-MAD with D3 and another learned potential proposed poses from 208 starts and 48 further moves. DFT took a few steps in 10 trials, and went on to relax 3. The search was for the whole molecule, and didn't look for its reactions, whose products may lie much lower. Starts were put in contact, so a barrier may lie between the gas and a structure here.", "known_errors": "Against 5 measured energies of small molecules on RuO₂, IrO₂ and TiN, r²SCAN+rVV10 failed our check. It missed them by 0.47 eV on average (41% of their mean), mostly binding too strongly. The other methods' errors in the energies were 31% in rev-vdW-DF2, 17% in vdW-DF2 and 36% in RPBE. Against the RPA on its own structures, on Cu, Ru, Mo and TiN, r²SCAN+rVV10 bound molecules more strongly by 0.42 eV on average (44%, in 38 cases), and atoms and radicals by 0.45 eV (12%, in 17). rev-vdW-DF2 did so by 21% and 13%. In 70 random cases, two searches that were at least as thorough as this one differed by over 0.05 eV in five (by up to 1.2 eV, or about 50%), and in a sixth only one of them found a minimum with the molecule whole. So a lower structure is missed in a few per cent or more. In 25 cases, 1.3 to 2 times the area moved the energy by 0.02 eV on average (1%), and 0.19 at most. On ten metallic faces two more held layers moved CO's and O's energies by 0.06 eV on average (2%), and by 0.13 at most.", "notes": ["This ordered crystal is a model of the cubic phase, whose N atoms are disordered.", "The energies here count from a higher, metastable form."], "adsorption_energy_eV": {"r²SCAN+rVV10": -1.56, "rev-vdW-DF2": -1.47, "vdW-DF2": -1.27, "RPBE": -0.96}, "agreement": "The 4 functionals agree on the sign. They span 0.60 eV, or 38% of r²SCAN+rVV10's value.", "log10_of_the_desorption_rate_per_s": {"about": "Only an estimate, which takes the binding energy for the barrier. Its prefactor of 1e15 per second is assumed, and could be off by two or three powers of ten. Each 0.1 eV of error in the energy is about another, and r²SCAN+rVV10 mostly binds too strongly, so the true rate is probably higher, and may lie outside the range. A reaction may come first.", "150 °C": {"r²SCAN+rVV10": -4, "range_over_the_functionals": [-4, 4]}, "300 °C": {"r²SCAN+rVV10": 1, "range_over_the_functionals": [1, 7]}}, "in_r²SCAN+rVV10": {"geometry": {"about": "A bond here is a distance within 0.4 Å of the sum of two covalent radii, or 0.3 Å with H.", "binding": "Its N is bonded to 1 W of the surface.", "bonds_to_the_surface": {"adsorbate N (which had bonds to 3 H) to surface W (which had 3 N among its neighbours)": {"ang": [2.24], "bond_index_ICOBI": [0.44]}}, "height_of_its_lowest_N_over_the_outermost_N_and_W_ang": 2.16, "its_most_changed_bonds_free_and_adsorbed_ang": {"N–H": [[1.013, 1.018], [1.013, 1.016], [1.013, 1.016]]}, "angles_free_and_adsorbed_deg": {"at its bonded N": [[106.4, 106.5, 106.5], [107.7, 107.8, 108.3]]}, "largest_move_in_the_slab_but_for_H_ang": {"N": 0.06}, "shortest_distance_to_its_periodic_images_ang": 10.52}, "parts_of_the_energy_eV": {"straining_the_slab": 0.1, "straining_the_adsorbate": 0.01, "joining_the_two_in_those_shapes": -1.67}, "rVV10's_term_within_the_whole_eV": -0.19, "bader_charges_e": {"net_on_the_adsorbate's_atoms": 0.07, "at_its_closest_bonds_before_and_after": {"adsorbate N (which had bonds to 3 H)": [-1.05, -1.14], "surface W (which had 3 N among its neighbours)": [1.0, 1.16]}}, "dipole_of_the_free_adsorbate_debye": 1.5, "work_function_clean_and_covered_eV": [3.88, 3.4], "d_band_centre_of_the_clean_site_from_the_fermi_level_eV": {"W": -0.34}, "vibrations": {"about": "Harmonic and unscaled. The slab is fixed. Modes against the surface are rough, and those under 100 cm⁻¹ aren't listed.", "free_per_cm": [3594, 3594, 3467, 1668, 1667, 1039], "adsorbed_per_cm": [3533, 3523, 3410, 1631, 1630, 1232, 640, 631, 379, 145, 110], "change_of_zero_point_energy_on_adsorption_eV": 0.11}, "other_relaxed_structures": [{"binding": "Its N is bonded to 1 W of the surface.", "closest_bonds": ["adsorbate N (which had bonds to 3 H) to surface W (which had 2 N among its neighbours), 2.24 Å"], "energy_from_the_same_zero_eV": -1.49}], "structure": {"about": "In Å, from the slab's nearest atom, with z along the outward normal.", "cell_ang": [[12.103, 0.0, 0.0], [0.0, 12.103, 0.0], [0.0, 0.0, 23.0]], "adsorbate": ["N -0.02 -0.02 2.24", "H -0.30 0.88 2.62", "H 0.89 -0.26 2.62", "H -0.69 -0.72 2.57"], "nearest_atoms_of_the_slab": ["W 0.00 0.00 0.00", "N -1.53 -1.53 0.17", "N 1.52 1.52 0.19", "W 3.04 0.01 -0.15", "W 0.01 3.04 -0.15", "W -0.02 -3.05 -0.15", "W -3.05 -0.02 -0.15", "W -3.07 -3.07 -0.05", "N -0.01 -0.01 -2.11", "W -3.02 3.00 -0.04"]}}, "as_the_other_functionals_relaxed_it": {"rev-vdW-DF2": {"lattice_longer_by_percent": 0.4, "bond_from_its_N_to_W_ang": 2.25}, "vdW-DF2": {"lattice_longer_by_percent": 2.9, "bond_from_its_N_to_W_ang": 2.31, "note": "Relaxed again without the adsorbate, its slab ended 0.08 eV below its first form in this functional, and its energies count from that lower one."}, "RPBE": {"lattice_longer_by_percent": 1.2, "bond_from_its_N_to_W_ang": 2.29}}, "orbital_levels_from_the_vacuum_eV": {"about": "An empty level within 1.2 eV of the vacuum is left out.", "r²SCAN+rVV10": {"free_adsorbate": {"highest_filled": -6.49}}}, "runs_below": "They are those on the slab with its adsorbate, and any that ran out of memory. The references' had like inputs, and are left out with their warnings. The first steps were stopped after six on purpose, which the DFT code can call a failure.", "run_times": ["relaxations with a learned potential, and not DFT (100 atoms): 24 s on one shared H100.", "search for poses with the learned potential PET-MAD-S 1.6.0 and D3 (100 atoms): 717 s on 16 vCPUs (Intel Xeon).", "r²SCAN+rVV10 first steps from several poses in the DFT code, 3 runs (100 atoms): 434 to 1,155 s each on 8 vCPUs (AMD EPYC, Intel Xeon).", "r²SCAN+rVV10 relaxation (100 atoms): 442 s on 8 vCPUs (AMD EPYC).", "r²SCAN+rVV10 forces at displaced structures, for vibrations, in the DFT code (100 atoms): 1,391 s on 8 vCPUs (AMD EPYC).", "r²SCAN+rVV10 single point, 3 runs (100 atoms): 242 to 399 s each on 16 vCPUs (AMD EPYC, Intel Xeon).", "rev-vdW-DF2 relaxation (100 atoms): 476 s on 8 vCPUs (AMD EPYC).", "rev-vdW-DF2 single point (100 atoms): 79 s on 16 vCPUs (AMD EPYC).", "vdW-DF2 relaxation (100 atoms): 725 s on 8 vCPUs (AMD EPYC).", "vdW-DF2 single point (100 atoms): 109 s on 16 vCPUs (Intel Xeon).", "RPBE relaxation (100 atoms): 779 s on 8 vCPUs (Intel Xeon).", "RPBE single point (100 atoms): 67 s on 16 vCPUs (AMD EPYC)."]}